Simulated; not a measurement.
{"formula": "KPuVO5", "space_group": "C2/c", "property": "band gap", "method": {"name": "HSE06, without phonons or spin–orbit coupling", "program": "dft", "known_error": "We have no test on such magnets, and in our tests on four magnetic dioxides of actinides HSE06 missed the measured gap by 0.3 eV on average."}, "notes": ["The least direct gap is taken within one spin.", "Spin–orbit coupling, which is left out, splits a partly filled f shell, and may change this gap markedly.", "Coordinates of k are in the reciprocal axes of the conventional cell.", "The remaining notes are on the crystal's structure and ground state.", "A partly filled 5f shell has several states in r²SCAN, and a calculation can end in one that is up to 0.1 eV per atom above the lowest, with another gap and another ranking of the magnetic orders.", "r²SCAN puts the filled 5f levels of plutonium too high and the empty ones too low, so the real gap may be much wider than r²SCAN's, as it was by 1.5 to 2 eV in our tests of three dioxides.", "r²SCAN can choose the wrong magnetic order, or give one to a crystal that really has none."], "caution": "The crystal's structure or ground state is in some doubt; see the notes after the results.", "values": {"band_gap_eV": 2.57, "gap_type": "indirect", "valence_top_at": "zone-boundary point k = (0, 1, 0)", "conduction_bottom_at": "Γ", "least_direct_gap_eV": 2.64, "least_direct_gap_at": "Γ", "band_gap_with_spin_orbit_eV": null}, "structure": {"cell": {"a": 7.461, "b": 9.848, "c": 7.887, "beta": 114.78}, "sites": [["K", "4e", 0, 0.3345, 0.25], ["Pu", "4a", 0, 0, 0], ["V", "4e", 0, 0.6849, 0.25], ["O", "4e", 0, 0.0691, 0.25], ["O", "8f", 0.0889, 0.2144, 0.6234], ["O", "8f", 0.1816, 0.4196, 0.8973]], "relaxed_in": "r²SCAN", "starting_structure": "a calculated one from the Alexandria database"}, "ground_state": {"method": "r²SCAN", "program": "dft", "energy_above_hull_meV_per_atom": 47, "band_gap_eV": 0.86, "band_gap_with_spin_orbit_eV": 0.73, "magnetic_order": "ferromagnetic", "kind_of_order_is_decided_in_this_method": false}, "notes_on_the_results": {"notes": ["Both edges belong to the majority spin.", "HSE06 with spin–orbit coupling isn't set up here for magnets. The change that the coupling makes in r²SCAN would leave a gap of 2.44 eV, but what it does to this partly filled shell there needn't hold in HSE06.", "The remaining notes are on the crystal's structure and ground state.", "The ground state's moments on plutonium are the spins alone, without the orbital moments that spin–orbit coupling brings. The real moments on plutonium, and their order, may be quite different, or they may vanish.", "The magnetic order is undecided, since the lowest states are too close to rank with confidence."]}, "run_times": {"this_property": ["HSE06 single point with band energies, 2 runs (16 atoms, 30 k-points, bands at 6 k-points, spin-polarised): 5.2 to 6.7 min each on 16 vCPUs (Intel Xeon).", "PBEsol+U single point, 2 runs (16 atoms, 12 k-points, spin-polarised): 12 to 15 s each on 4 vCPUs (Intel Xeon).", "PBEsol+U search for the lowest filling of the orbitals (16 atoms, 12 k-points, spin-polarised, light settings): 60 s on 4 vCPUs (Intel Xeon).", "Together these used 3.3 vCPU-hours."]}}